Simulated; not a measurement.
{"formula": "Zn2WMoO6", "space_group": "P2_1/c", "property": "band gap", "method": {"name": "HSE06, without phonons or spin–orbit coupling", "program": "dft", "known_error": "In our one test on a magnet of a 4d or 5d metal HSE06's gap was about 2 eV wider than the measured one, and in 44 magnetic insulators of 3d metals it missed by 0.7 eV on average."}, "notes": ["Spin–orbit coupling, which is left out, may change this gap.", "An atomic sphere holds only a third to three quarters of a 4d or 5d ion's spin.", "Coordinates of k are in the reciprocal axes of the conventional cell.", "The remaining notes are on the crystal's structure and ground state.", "The gap in r²SCAN+U may be too narrow, but a U on Mo or W can also open a gap in a crystal that is really a metal.", "The magnetic orders were compared without spin–orbit coupling, which is strong on W, and can change which is lowest.", "r²SCAN+U can choose the wrong magnetic order, or give one to a crystal that really has none."], "caution": "Some of these results are doubtful; see the notes after them.", "values": {"band_gap_eV": 1.31, "gap_type": "direct", "valence_top_at": "zone-boundary point k = (0.5, 0, 0)", "conduction_bottom_at": "zone-boundary point k = (0.5, 0, 0)", "least_direct_gap_eV": 1.31, "band_gap_with_spin_orbit_eV": null, "sizes_of_the_largest_moments_within_atomic_spheres_μB": {"Mo": 1.71, "W": 0.49}}, "structure": {"cell": {"a": 5.278, "b": 5.291, "c": 9.305, "beta": 123.53}, "sites": [["Zn", "4e", 0.2681, 0.0217, 0.7511], ["W", "2a", 0, 0, 0], ["Mo", "2d", 0.5, 0, 0.5], ["O", "4e", 0.0818, 0.1784, 0.424], ["O", "4e", 0.2581, 0.6581, 0.4397], ["O", "4e", 0.3588, 0.1057, 0.2403]], "relaxed_in": "r²SCAN+U (U = 3 eV on W and 2.7 eV on Mo)", "starting_structure": "a calculated one from the Alexandria database"}, "ground_state": {"method": "r²SCAN+U", "program": "dft", "energy_above_hull_meV_per_atom": 83, "band_gap_eV": 1.37, "band_gap_with_spin_orbit_eV": 1.38, "magnetic_order": "ferromagnetic"}, "notes_on_the_results": {"notes": ["Both edges belong to the majority spin.", "HSE06 can hold up moments and open a false gap in a compound of a 4d or 5d metal that is really a metal, as many ruthenates and molybdates are.", "HSE06 with spin–orbit coupling isn't set up here for magnets. The change that the coupling makes in r²SCAN+U would leave a gap of 1.32 eV, but what it does to this partly filled shell there needn't hold in HSE06."]}, "run_times": {"this_property": ["HSE06 single point with band energies, 2 runs (20 atoms, 36 k-points, bands at 7 k-points, spin-polarised): 52 to 56 s each on 16 vCPUs (AMD EPYC).", "PBEsol+U single point, 2 runs (20 atoms, 12 k-points, spin-polarised): 8 to 10 s each on 4 vCPUs (AMD EPYC).", "PBEsol+U search for the lowest filling of the orbitals (20 atoms, 12 k-points, spin-polarised, light settings): 1.7 min on 4 vCPUs (AMD EPYC).", "Together these used 37 vCPU-minutes."]}}